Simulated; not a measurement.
{"film": "amorphous In–Si oxide (In:Si = 14:1)", "defect": "an oxygen vacancy", "series": "Oxygen vacancies in amorphous In–Si oxide (In:Si = 14:1), from site to site", "method": "Plane-wave PAW DFT in our DFT code, at the one k-point (¼, ¼, ¼) and at the film's own fixed lattice. r²SCAN found the structures, with the middle of a smooth cutoff at 330 eV in the searches and then at 540 eV. HSE06, DD-PBE0 and HISS are single points at those structures, at 510 eV. DD-PBE0 has 1/ε∞ = 0.252 of exact exchange, by the film's calculated ε∞, and HISS is a double range-separated hybrid. An even number of electrons was relaxed without spin, and then tested for a lower magnetic state in r²SCAN, but in the hybrids only at saddles with a narrow gap. \"HSE06, relaxed\" is no single point, but has each structure converged again in HSE06. At each charge DFT relaxed starting structures about the site, and for a full shell that stayed there a learned potential proposed more. The lowest form at the site was taken, which needn't be the lowest in the cell. Where hops were searched, it then settled, step by step, into any lower minimum that it reaches with its electrons kept, either over less than 0.2 eV or, if that minimum is no hop away, by a way no higher than its lowest hop. Values are for the settled form unless they say otherwise. A vacancy lies at that O site of the perfect film which is left over when all O are matched to those by the least movement, so it can move while trapped electrons stay on some of the same metals. An ionised one often settles at another site, and its main level then includes that move. Annealing, which wasn't done, would let an ionised one find lower sites and the glass close up further about it, and so raise its levels. Where no other start held two electrons, some moved metals or an O by 1 to 3 Å to make room for them, and how fast such a form arises is unknown. A formation energy has the Fermi level at the conduction edge, counts O from ½O₂ and H from ½H₂ at rest, and has Kumagai and Oba's correction for a charge's images. A level (q/q′) is the Fermi level at which those charges tie. Levels are counted from the same method's conduction edge in the perfect cell, with its atoms at rest, so a negative one is in the gap and a positive one in the band. That edge is at Γ, from a 2×2×2 mesh. Electrons that spread over more than a quarter of the atoms are the band's, and give no value. Atoms' shares and charges, lengths and harmonic wavenumbers are r²SCAN's. A free energy adds the ideal gas and three modes for each atom that comes or goes, and no other change in the film's vibrations or edges. To see whether the glass itself had relaxed, each full shell's form was undone, with any missing O put back in the best of up to 25 holes. A form one hop away wasn't, and may include such a gain. It's the end of one of the lowest few hops, and others may end lower. A metal counts as bonded to O and to H within 2.65 and 2.45 Å for In and 2.15 and 1.95 Å for Si. A bond to O is broken or made if it passes that by 0.15 Å on both sides. Coordinates are in Å from the O, the vacant site, the H or the middle of two H.", "film's_making": "The film is modelled by 6 cubic and periodic cells of 152 atoms, with no surface and no hydrogen of their own. They're fully oxidised (In at +3, Si at +4), so no cation dopes them, and they have no carriers. A learned potential cooled each from a melt, at 30 K/ps from 1,900 to 700 K, at no pressure. Its cations began mixed at random, and cells so small can't show whether they would separate. 1 more of this film's cells was dropped for beginning to crystallise. r²SCAN relaxed the cells to zero pressure, though a cube keeps a shear stress, mostly of 1 to 2 GPa, and aged them: it put a vacancy (neutral, and +2) or a proton at each O, or a hydride beside each metal atom, relaxed, undid that and relaxed again, and kept forms that were over 0.04 eV lower with no O–O or metal–metal bond. A wider search can still find lower ones. A sputtered or ALD film isn't made so, and its structure may differ.", "known_errors": "A random sample of defects was repeated, across some tens of amorphous oxides of In or Sn with various other cations. At the same structures, 34 r²SCAN levels differed in VASP by 0.03 eV, and 70 formation energies by 0.05 (root mean squares; 2 and 4% of the gap). From each method's conduction edge, 136 levels lay on average 0.53 eV higher in r²SCAN than in the RPA with G₀W₀'s edge, and 0.38 higher in HSE06 (20 and 14% of G₀W₀'s gap). DD-PBE0's and HISS's differed from the RPA's by 2 and 4% of it (root mean squares), though their gaps are 19 and 23% wider. None of those was a one-electron level, or that of a hydroxyl's own search. The following tests are of the same methods in amorphous In–Ga–Zn oxides, and not in this film. At 34 sites r²SCAN's search was repeated with twice the effort and another seed. Of their 60 forms, 49 kept their energy within 0.05 eV. Seven came out lower, by up to 0.4 eV (about 30% of r²SCAN's gap), and four higher, by up to 0.75. Forms in five compositions were relaxed again in cells eight times as large, in r²SCAN at the lower cutoff and with no new search. Some bare vacancies then gave their electrons to the band, and fell by 0.4 to 1.5 eV (30% of r²SCAN's gap or more), so the small cell can hold forms that a film wouldn't. They were all three neutral ones whose filled level lay within 0.3 eV of the conduction edge, three of 13 from there to 0.7, and seven of nine at +1 within 0.6, but none of 13 deeper forms. With electrons kept at the defect, 39 levels moved by 0.05 eV (root mean square; 4% of that gap), and 81 formation energies by 0.06, but 20 others, in which more than five atoms move over 0.5 Å, by 0.18 (15%). Where the ionised vacancy barely stays at its site, how far it settles depends on the search. ", "lab_check": "Nothing that this method gives for defects in this film has been checked against measurements. Against six measured amorphous oxides with Sn or Mg, HSE06's gaps were on average 31% too narrow, and HISS's and DD-PBE0's 12 and 15% off (root mean squares). What follows is of the same method in oxides of In, Ga and Zn alone. We found no measured thermodynamic level or formation energy of this defect in an amorphous film, so those and their trends with composition are unchecked. In crystalline ZnO, each method makes the vacancy deep, with no stable +1 charge, as is observed. Its filled level's depth there was 32% (1.0 eV) less than its absorption peak's energy in HSE06, which misses our bar of 0.8 eV, and 9 to 11% less in DD-PBE0 and HISS. With no bar set, 53 neutral vacancies' filled levels in amorphous InGaZnO₄ were compared with the mean optical depths of states in two sorts of transistor, which were put down to vacancies only by comparison with DFT. On average HSE06's were 17 and 31% too shallow, DD-PBE0's 36 and 13% too deep, and HISS's within 15%. HSE06's gap of amorphous InGaZnO₄ is 21% under measured ones, and DD-PBE0's and HISS's are 8 to 9% over.", "cell": {"atoms": "In56 Si4 O92", "side_Å": 12.67, "film's_density_g/cm³": 6.66}, "site": "cell 5, site 131 (In4), an O that was chosen at random, apart from its cell's others", "that_O_in_the_perfect_film": {"its_metals_(and_how_many_O_each_has)": "In at 2.11 Å (6 O), In at 2.17 Å (5 O), In at 2.33 Å (5 O), In at 2.41 Å (6 O)", "Bader_charge_e": -1.29, "electron's_potential_energy_over_the_mean_at_O_eV": 0.17, "atoms_within_3.5_Å_xyz": "O 0.00 0.00 0.00; In 1.31 -1.49 -0.73; In -1.81 -0.95 -0.75; In 1.03 0.08 2.09; In 1.18 1.98 -0.71; O 2.58 0.45 -0.74; O 1.09 2.03 1.45; O -0.51 -2.57 -1.27; O -0.38 -1.19 2.80; O -2.59 0.79 -1.59; O -3.08 -0.85 0.85; O 0.15 2.11 -2.55; O 1.51 -1.03 -2.79; O 1.13 -3.01 0.97; O -1.74 1.61 2.56"}, "cell's_gap_eV": {"r²SCAN": 1.08, "HSE06": 2.08, "DD-PBE0": 2.79, "HISS": 3.02, "HSE06, relaxed": 2.14}, "calculated_static_permittivity_in_the_correction": 15.2, "charges": [{"charge": "+2", "starting_structures": "27, of which 3 went to another place or bonding", "film's_change": {"furthest_move": "O by 1.26 Å", "move_over_0.5_Å": "3 O and 1 In", "bonds_broken": "1 In–O and 1 Si–O", "bonds_made": "3 In–O"}, "atoms_within_3.5_Å_xyz": "O 1.81 0.18 -0.10; In 1.14 -1.65 -0.81; In 1.30 0.21 2.14; In 1.24 2.15 -0.71; O -0.79 -2.40 -1.18; O 1.04 2.14 1.47; O -2.47 -0.60 1.24; O -0.14 -1.06 2.79; In -2.66 -1.39 -0.63; O -2.62 0.60 -1.48; O 0.11 1.99 -2.45; O 1.60 -1.03 -2.77; O 1.08 -3.07 0.85", "formation_energy_eV": {"r²SCAN": 1.99, "HSE06": 1.88, "DD-PBE0": 2.52, "HISS": 2.7, "HSE06, relaxed": 1.96}, "of_which_the_images'_correction_in_r²SCAN_eV": 0.34, "a_lower_form_one_hop_away": {"hop": "the vacancy moves", "barrier_in_r²SCAN_eV": 0.67, "formation_energy_eV": {"r²SCAN": 1.24, "HSE06": 1.36, "DD-PBE0": 2.0, "HISS": 2.35, "HSE06, relaxed": 1.44}}}, {"charge": "+1", "starting_structures": "4, of which 4 gave electrons to the conduction band", "no_form": "r²SCAN found none here, and the hybrids weren't tried."}, {"charge": "0", "starting_structures": "20, of which 19 gave electrons to the conduction band", "trapped_electrons": {"of_the_highest_filled_level": "In with 4 O has 18% (and gains 0.54 e), In with 3 O has 16% (and gains 0.50 e)", "closest_of_those_metals": "In–In at 2.71 Å, against 3.23 in the perfect film"}, "film's_change": {"furthest_move": "O by 1.36 Å", "move_over_0.5_Å": "8 O and 5 In", "bonds_broken": "5 In–O and 1 Si–O", "bonds_made": "7 In–O"}, "atoms_within_3.5_Å_xyz": "In 0.86 -0.10 1.59; In 1.03 -1.24 -0.86; O 0.82 1.95 0.98; O -2.34 -0.66 1.26; O 2.49 0.72 -0.93; O -0.80 -2.45 -1.16; O 0.00 1.93 -2.45; In -2.69 -1.46 -0.61; In 1.47 2.64 -1.05; O -2.82 0.51 -1.50; O 1.40 -1.02 -2.91; O 0.03 -0.99 3.25", "trapped_electrons'_Kohn–Sham_level_eV": {"r²SCAN": -0.19, "HSE06": -0.66, "DD-PBE0": -1.31, "HISS": -1.09, "HSE06, relaxed": -0.88}, "formation_energy_eV": {"r²SCAN": 2.62, "HSE06": 2.61, "DD-PBE0": 2.63, "HISS": 3.19, "HSE06, relaxed": 2.6}}], "level_(+2/0)_from_the_conduction_edge_eV": {"r²SCAN": 0.32, "HSE06": 0.36, "DD-PBE0": 0.06, "HISS": 0.24, "HSE06, relaxed": 0.32}, "that_level_with_the_lower_forms_one_hop_away_eV": {"r²SCAN": 0.69, "HSE06": 0.62, "DD-PBE0": 0.32, "HISS": 0.42, "HSE06, relaxed": 0.58}, "stable_charge_at_the_conduction_edge,_before_any_hop": {"r²SCAN": "+2", "HSE06": "+2", "DD-PBE0": "+2", "HISS": "+2", "HSE06, relaxed": "+2"}, "those_methods_agree_on_it": true, "notes": ["At charge 0, in r²SCAN, the highest filled level lies over the conduction edge or within 0.3 eV of it, so in a larger cell the band may take its electrons."], "note_on_the_runs": "A run of rough relaxations has up to four, with the time of all and the steps of the longest.", "run_times": ["rough r²SCAN relaxations of a search, in our DFT code, 39 runs (151 to 152 atoms): 119 to 2,116 s each on 4 vCPUs (AMD EPYC, Intel Xeon).", "relaxations with a learned potential, and not DFT (151 atoms): 4 s on one shared H100.", "r²SCAN relaxation and single point, in our DFT code, 5 runs (151 to 152 atoms): 149 to 275 s each on 8 vCPUs (AMD EPYC, Intel Xeon).", "single points in HSE06, DD-PBE0, HISS, with the search for lower states, in our DFT code, 3 runs (151 to 152 atoms): 701 to 853 s each on 16 vCPUs (AMD EPYC, Intel Xeon).", "HSE06 relaxation and single point, in our DFT code, 3 runs (151 to 152 atoms): 423 to 497 s each on 16 vCPUs (AMD EPYC).", "the molecule O₂ in each method, in our DFT code (2 atoms): 72 s on one H200.", "r²SCAN force constants by finite differences, in our DFT code (152 atoms): 285 s on 8 vCPUs (Intel Xeon).", "single points in r²SCAN, HSE06, DD-PBE0, HISS, with the search for lower states, in our DFT code (152 atoms): 107 s on one H100.", "single points in HSE06, with the search for lower states, in our DFT code (152 atoms): 35 s on one H100."]}